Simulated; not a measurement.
{"formula": "Rb3K2AgF6", "space_group": "C2/m", "property": "Bader charges", "method": {"name": "r²SCAN, with Bader's analysis of the density", "program": "our DFT code", "known_error": "In our tests on over 100 crystals, our DFT code's and VASP's mean charges of an element differed by 0.01 e in the median, and by about 0.3 e at most, in perchlorates, where our DFT code's match a calculation with all the electrons."}, "notes": ["A Bader charge is not an oxidation state: in a salt it's usually smaller, and in an alloy it also counts how the atoms share the space.", "Our own script averages the atoms' charges, and gives any maximum of the density on a bond between two like atoms of a non-metal or metalloid to those atoms.", "The remaining notes are on the crystal's structure and ground state.", "r²SCAN puts Cu's and Ag's filled d levels too high, so such a compound's gap is typically 1 to 2 eV too narrow, and can close."], "structure": {"cell": {"a": 6.611, "b": 11.458, "c": 6.592, "beta": 109.51}, "sites": [["Rb", "2a", 0, 0, 0], ["Rb", "4g", 0, 0.3345, 0], ["K", "4h", 0, 0.167, 0.5], ["Ag", "2d", 0, 0.5, 0.5], ["F", "4i", 0.2541, 0, 0.7271], ["F", "8j", 0.2377, 0.3388, 0.7292]], "relaxed_in": "r²SCAN", "starting_structure": "a calculated one from the Alexandria database"}, "values": {"mean_charges_e": {"Rb": 0.88, "K": 0.88, "Ag": 0.73, "F": -0.85}, "mean_basin_volumes_Å3": {"Rb": 25.0, "K": 19.2, "Ag": 21.7, "F": 16.7}}, "ground_state": {"method": "r²SCAN", "program": "our DFT code", "energy_above_hull_meV_per_atom": 31, "magnetic_order": "none"}, "run_times": {"this_property": ["Our DFT code, r²SCAN single point with Bader charges (12 atoms, 192 k-points): 41 s on 4 vCPUs (Intel Xeon)."]}}